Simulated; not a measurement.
{"formula": "CaCO3", "space_group": "Pnma", "property": "the electronic and static permittivities, Born charges and optical vibrations at Γ", "method": {"name": "the dielectric response, starting from the crystal as relaxed in r²SCANh", "program": "our DFT code", "run_in": "r²SCANh", "as_run": ["Our DFT code calculated the response to a field and the vibrations at Γ by perturbation theory in r²SCANh, for the relaxed crystal. The force constants come from a coarser k-mesh than usual, and are corrected by the change that r²SCAN shows between the two."], "by_quantity": ["birefringence: r²SCANh, of the electrons alone, at long wavelengths; in size", "refractive index: r²SCANh, of the electrons alone, at long wavelengths"], "in_general": "Perturbation theory gives the electronic permittivity and, except in most magnets, the Born charges. Where it can't take the ground state's functional, another stands in. Harmonic vibrations give the ions' part. Against measurements, r²SCAN's electronic permittivity was typically 5% off (HSE06's 2%), at worst 31% high or 66% low, and the top frequency 3%. Across 120 crystals, r²SCAN's static permittivity was typically 4% off below 20, and 21% above. Our DFT code gives the electrons' response and force constants. A repeat uses VASP. Our own scripts take slopes where runs give only forces or Berry phases, impose symmetry and sum rules, find the modes, and apply Gonze and Lee's formulas."}, "notes": ["Our DFT code calculated the response to a field and the vibrations at Γ by perturbation theory in r²SCANh, for the relaxed crystal. The force constants come from a coarser k-mesh than usual, and are corrected by the change that r²SCAN shows between the two."], "structure": {"cell": {"a": 5.689, "b": 4.946, "c": 7.935}, "sites": [["Ca", "4c", 0.2404, 0.25, 0.0849], ["C", "4c", 0.0863, 0.25, 0.7379], ["O", "4c", 0.0966, 0.25, 0.5775], ["O", "8d", 0.0882, 0.0262, 0.8195]], "relaxed_in": "r²SCANh", "starting_structure": "a measured one from the Crystallography Open Database"}, "values": {"electronic_permittivity": 2.69, "static_permittivity": 8.8, "refractive_index": 1.639, "birefringence": 0.15, "lowest_optical_vibration_at_Γ_in_cm⁻¹": 98, "highest_vibration_at_Γ_without_the_longitudinal_shift_in_cm⁻¹": 1620, "highest_vibration_at_Γ_with_the_longitudinal_shift_in_cm⁻¹": 1631}, "notes_on_the_results": {"notes": ["Electronic permittivity ε∞, with the ions held: 2.37 along a, 2.84 along b and 2.85 along c, with a mean of 2.69. Well below the gap and above the vibrations, the mean gives a refractive index of 1.639, and the birefringence is 0.150.", "Born charges in e, as means over directions: Ca +2.46, C +2.06 (principal values +0.49, +2.81 and +2.89), O1 −1.49 (principal values −2.30, −1.24 and −0.93), O2 −1.52 (principal values −2.33, −1.30 and −0.93).", "Static permittivity, with the ions free and the cell held: 6.74 along a, 11.7 along b and 8.03 along c, with a mean of 8.81. Of the 6.12 that the ions add to the mean, 1.75 comes from the vibration at 217 cm⁻¹ (kinetic energy 51% Ca and 44% O), 1.31 from that at 212 cm⁻¹ (59% Ca and 32% O) and 1.02 from that at 98 cm⁻¹ (91% O). The polar vibrations' mean frequency, weighted by what each adds and taken over inverse squares, is 173 cm⁻¹.", "Optical vibrations at Γ, without the longitudinal shift, run from 98 to 1620 cm⁻¹, and number 57. The lowest one's kinetic energy is 91% O, and the highest one's 71% C and 29% O. With the field that a long polar wave brings, the highest frequency in any direction is 1631 cm⁻¹."]}, "run_times": {"this_calculation": ["Our DFT code, r²SCANh DFPT Γ-point phonons with their ground state (20 atoms, 24 k-points): 14 min on 16 vCPUs (AMD EPYC).", "Our DFT code, r²SCAN DFPT Γ-point phonons with their ground state, 2 runs (20 atoms): 45 s (24 k-points) and 1.9 min (54 k-points) on 16 vCPUs (AMD EPYC).", "Our DFT code, r²SCANh single point (20 atoms, 18 k-points): 24 s on 16 vCPUs (Intel Xeon).", "Our DFT code, r²SCANh DFPT permittivity and Born charges with their ground state (20 atoms, 18 k-points): 2.5 min on 16 vCPUs (AMD EPYC).", "Together these used 5.1 vCPU-hours."]}}